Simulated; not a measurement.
{"formula": "K3Ge(OH)S3·H2O", "space_group": "P-1", "property": "point defect", "of": {"defect": "N on O's site", "site": ["O", "2i", 0.4577, 0.5071, 0.2101]}, "method": {"name": "HSE06 supercell at one k-point, with the atoms held where r²SCAN left them after a search in PBEsol, and corrected for its size", "program": "VASP 6.6.1, with our DFT code for the band gap and the permittivities, and pydefect 0.10.1 for the correction"}, "notes": ["Charges from +1 to −1 were calculated, in a supercell of 72 atoms whose images lie 11.6 Å apart. There, at one mean-value k-point, away from Γ, VASP relaxed eleven defect structures with PBEsol, and then, with r²SCAN, the best at each charge that the defect held. A relaxation stops, often at its first step in the second functional, once it is predicted to gain under 4 meV more in the first or 8 meV in the second, and that gain is counted. One that runs out of steps may have up to 50 meV left. The size correction (after Kumagai and Oba) uses a static permittivity of 6.3 to 11.6 by axis. Of two sites it is on the one that is lowest at a charge of −1, by 0.08 eV in PBEsol. Its other charges were started only there, and on another site its levels may differ.", "Only the nearest neighbours are listed, so longer bonds may be left out.", "The remaining notes are on the crystal's structure and ground state.", "The gap in r²SCAN is typically 20 to 30% too narrow, by our tests."], "caution": "Some of these results are doubtful; see the notes after them.", "values": {"host_band_gap_eV": 4.28, "stable_charges": [1, -1], "transition_levels": [{"charges": "+1/-1", "above_valence_band_eV": 1.9, "below_conduction_band_eV": 2.37}]}, "structure": {"cell": {"a": 6.683, "b": 7.471, "c": 10.013, "alpha": 87.54, "beta": 82.14, "gamma": 69.63}, "sites": [["K", "2i", 0.1111, 0.3785, 0.2272], ["K", "2i", 0.2524, 0.7367, 0.4432], ["K", "2i", 0.2597, 0.8573, 0.0594], ["Ge", "2i", 0.3062, 0.1111, 0.7253], ["O", "2i", 0.3997, 0.0032, 0.2915], ["O", "2i", 0.4577, 0.5071, 0.2101], ["H", "2i", 0.3556, 0.0796, 0.3751], ["H", "2i", 0.4365, 0.4328, 0.8279], ["H", "2i", 0.4462, 0.6199, 0.7652], ["S", "2i", 0.1645, 0.8863, 0.7432], ["S", "2i", 0.2293, 0.2967, 0.5506], ["S", "2i", 0.2292, 0.271, 0.9148]], "relaxed_in": "r²SCAN", "starting_structure": "a calculated one from the Materials Project"}, "ground_state": {"method": "r²SCAN", "program": "our DFT code", "energy_above_hull_meV_per_atom": 0, "magnetic_order": "none"}, "notes_on_the_results": {"notes": ["VASP then ran HSE06 on three of the defect's structures and on the perfect cell, with the atoms held. Those are the states that were stable in r²SCAN or might become so, and the hybrid hasn't tested any other charge. The valence-band top is the perfect cell's highest level, moved by r²SCAN's step from its k-point to the true top, and the gap of 4.3 eV is HSE06's by our DFT code.", "As the Fermi level rises through the gap, the defect's charge goes from +1 to −1. (+1/−1) lies 1.90 eV above the valence-band top and 2.37 eV below the conduction-band bottom. It takes more than one electron at once (negative U), and there the charge 0 lies 0.37 eV higher.", "Counting from the valence-band top, the study from r²SCAN's energies, in the same gap, has (+1/−1) at 1.77 eV.", "At a charge of −1, it has 2 H at 1.03 Å, where O had 2 H at 0.99 Å. At a charge of +1, it has 2 H at 1.04 Å, where O had 2 H at 0.99 Å, and lies 0.9 Å off the site, and one H atom has moved 1.3 Å off its site.", "HSE06 often makes so wide a gap too narrow, by a few tenths of an eV or, in the widest, by over 2 eV, so levels may lie further from one edge or both than is given, and one just inside the true gap may be missed."], "on_the_method": {"known_error": "Only two deep acceptors' levels were checked, which were 0.06 and 0.13 eV deeper than measured."}}, "run_times": {"this_property": ["Our DFT code, r²SCAN single point (24 atoms, 24 k-points): 13 s on 4 vCPUs (Intel Xeon).", "Our DFT code, HSE06 single point (24 atoms, 12 k-points): 52 s on 16 vCPUs (AMD EPYC).", "Our DFT code, r²SCAN single point with band energies (24 atoms, 48 k-points, bands at 4 k-points): 10 s on 16 vCPUs (Intel Xeon).", "Our DFT code, r²SCAN DFPT Γ-point phonons, permittivity and Born charges with their ground state (24 atoms, 24 k-points, further k-points of its own for the field's response): 80 s on 16 vCPUs (Intel Xeon).", "pydefect, finite-size charge corrections, 12 runs: 2 to 3 s each on 4 vCPUs (AMD EPYC), summing to 34 s.", "Its runs, timed or not, include those on the perfect crystal, and the semilocal search for the defect's structures."]}}